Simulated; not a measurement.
{"formula": "Hf4IrAg", "space_group": "P4/mmm", "property": "plasma frequency and Fermi velocity", "method": {"name": "r²SCAN", "program": "The DFT code and BoltzTraP2 26.3.1", "known_error": "In our tests on 28 metals, its plasma frequencies missed the measured ones by 13% in the median and were mostly too high, most of all in the magnets Fe and FeSn, at 1.7 and 2.6 times the measured."}, "notes": ["BoltzTraP2 interpolated the bands from 168 irreducible k-points. The sums over the Fermi surface are at 300 K, without spin–orbit coupling. The plasma frequency is Drude's, unscreened. All electrons are taken to have one mean free path λ, which isn't calculated. Correlations that make electrons heavier are left out."], "values": {"plasma_frequency_eV": 3.48, "rms_fermi_velocity_1e5_m_per_s": 4.09, "resistivity_times_mean_free_path_1e-16_ohm_m2": 17.8, "lowest_plasma_frequency_eV": 2.16, "highest_plasma_frequency_eV": 3.98, "resistivity_times_mean_free_path_along_best_axis_1e-16_ohm_m2": 13.6, "resistivity_times_mean_free_path_along_worst_axis_1e-16_ohm_m2": 45.6}, "structure": {"cell": {"a": 3.232, "c": 11.274}, "sites": [["Hf", "2g", 0, 0, 0.3277], ["Hf", "2h", 0.5, 0.5, 0.1479], ["Ir", "1a", 0, 0, 0], ["Ag", "1d", 0.5, 0.5, 0.5]], "relaxed_in": "r²SCAN", "starting_structure": "a calculated one, made by putting other elements into a structure from the Materials Project or the Crystallography Open Database and relaxing it with the learned potential PET-OMat"}, "ground_state": {"method": "r²SCAN", "program": "dft", "energy_above_hull_meV_per_atom": 53, "magnetic_order": "none"}, "notes_on_the_results": {"notes": ["The plasma frequency is 3.98 eV in the ab plane and 2.16 along c, with a root mean square of 3.48. On their own k-mesh, these sums have 0.55 states per eV and atom at the Fermi level.", "The resistivity times λ is 13.6 × 10⁻¹⁶ Ω m² in the ab plane and 45.6 along c, with a harmonic mean of 17.8."]}, "run_times": {"this_property": ["r²SCAN single point with band energies, 2 runs (6 atoms, 392 k-points): 19 s (bands at 72 k-points) and 24 s (bands at 168 k-points) on 4 vCPUs (AMD EPYC).", "r²SCAN single point with band energies (6 atoms, 392 k-points, bands at 320 k-points): 13 s on 16 vCPUs (AMD EPYC).", "BoltzTraP2, band interpolation and Boltzmann transport, 2 runs (6 atoms, 5 bands): 4 s (72 irreducible k-points) and 4 s (168 irreducible k-points) on 4 vCPUs (AMD EPYC).", "Together these used 6.9 vCPU-minutes."]}}